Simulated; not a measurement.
{"formula": "CuPdCl6", "space_group": "C2/m", "property": "magnetic ordering temperature, exchange couplings and magnons", "method": {"name": "r²SCAN+U+rVV10 (U = 3 eV on Cu) fit to collinear orders' energies, with a classical Monte Carlo", "program": "The DFT code and UppASD 6.0.2", "known_error": "Our tests had too few crystals with such spins to give its error."}, "notes": ["The couplings are from the energies of collinear orders, with the relaxed crystal held. 18 runs were made, in cells of up to 32 atoms. The k-meshes have 30 to 75 points.", "Without a U, this fit gave KCuF₃ five times its measured temperature, so with spins on Cu its temperatures may be far too high.", "The Curie–Weiss temperature is much rougher than an ordering temperature, and can have the wrong sign where couplings compete.", "A coupling's neighbours are the number of such pairs that an atom of its first site has, on average.", "With the same couplings, quantum spins S would have mean-field and Curie–Weiss temperatures (S + 1)/S times as large as these classical ones.", "With a U the couplings and magnons may still be too strong. Classical spins order too low, which can hide that in the temperature.", "The remaining notes are on the crystal's structure and ground state.", "In our tests on five chlorides and bromides, the gap in r²SCAN with a U was up to 1.5 eV too narrow.", "r²SCAN+U+rVV10 can choose the wrong magnetic order, or give one to a crystal that really has none.", "Where Cu is beyond divalent, the gap and the moments can be false: r²SCAN with a U gave both to LaCuO₃, whose films are paramagnetic metals (Wang et al., arXiv:2504.07369, 2025)."], "caution": "Some of these results are doubtful; see the notes after them.", "values": {"neel_temperature_K": null, "mean_field_temperature_K": 33, "curie_weiss_temperature_K": -33, "model_keeps_the_order": true, "magnon_bandwidth_meV": 17, "fastest_magnon_speed_km_per_s": 18, "mean_spins_with_what_they_induce_μB": {"Cu": 1.0}, "chief_couplings": [{"pair": "Cu–Cu", "distance_Å": 6.78, "neighbours": 2, "spins": "opposed", "J_meV": -4.27}]}, "structure": {"cell": {"a": 6.12, "b": 10.059, "c": 6.117, "beta": 112.67}, "sites": [["Cu", "2a", 0, 0, 0], ["Pd", "2d", 0, 0.5, 0.5], ["Cl", "4i", 0.272, 0, 0.7289], ["Cl", "8j", 0.2455, 0.1563, 0.246]], "relaxed_in": "r²SCAN+U+rVV10 (U = 3 eV on Cu)", "starting_structure": "a calculated one from the Alexandria database"}, "ground_state": {"method": "r²SCAN+U+rVV10", "program": "dft", "energy_above_hull_meV_per_atom": 24, "magnetic_order": "antiferromagnetic"}, "notes_on_the_results": {"notes": ["They are fitted to E = −Σ J e·e over pairs of unit vectors, so a positive J favours parallel spins. There are 6 couplings, out to 9.3 Å, which take in those of longer bonds. Of the couplings, 5 are too small to tell from none, and taken as none. The fit misses the energies by 0.28 meV per spin, where those energies span 9.0 meV per spin. So large a misfit could hide weak couplings that matter, so the results are rough.", "All of one atom's couplings add up to: Cu +8.54 meV. In such a sum each counts as positive where it favours this order. In the model, parallel spins lie 8.5 meV per spin above this order, with the structure held.", "In the model this order is stable against every small turn, so no spiral, canting or other order lies lower.", "In a classical Monte Carlo (UppASD) it orders at 1.0 K, against 33 K in mean field. Its couplings of over a twentieth of the strongest join the spins only into chains. The Monte Carlo's figure then rests on what little holds the order together, and on the shape of the sample that was simulated, so it isn't given as a value. Whether and where the real crystal orders would also depend on quantum fluctuations and on the anisotropy, which is left out.", "The magnons are from linear spin-wave theory without anisotropy. The long waves' speed in the slowest direction couldn't be settled."]}, "run_times": {"this_property": ["r²SCAN+U+rVV10 single point, 18 runs (spin-polarised): from 7 s (16 atoms, 48 k-points) to 1.8 min (32 atoms, 32 k-points) on 16 vCPUs, summing to 6.9 min.", "UppASD, classical Heisenberg Monte Carlo temperature scan with the model's ground state and spin waves (2 spins and 2 couplings per cell, supercells of some thousands of spins): 33 s on 16 vCPUs (AMD EPYC).", "Together these used 2.0 vCPU-hours."]}}